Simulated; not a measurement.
{"formula": "Sr2Ag4GeSb3", "space_group": "P-4m2", "property": "Bader charges", "method": {"name": "r²SCAN+rVV10, with Bader's analysis of the density", "program": "our DFT code", "known_error": "In our tests on over 100 crystals, our DFT code's and VASP's mean charges of an element differed by 0.01 e in the median, and by about 0.3 e at most, in perchlorates, where our DFT code's match a calculation with all the electrons."}, "notes": ["Sites are numbered by element in the order of the structure's list, and are given only where an element's atoms differ by 0.05 e or more.", "A Bader charge is not an oxidation state: in a salt it's usually smaller, and in an alloy it also counts how the atoms share the space.", "Our own script averages the atoms' charges, and gives any maximum of the density on a bond between two like atoms of a non-metal or metalloid to those atoms.", "Electrons between the atoms, as in an electride, count as an atom's unless the density has a maximum there.", "The values leave out spin–orbit coupling."], "structure": {"cell": {"a": 4.548, "c": 11.9}, "sites": [["Sr", "2g", 0, 0.5, 0.2465], ["Ag", "1a", 0, 0, 0], ["Ag", "1b", 0.5, 0.5, 0], ["Ag", "2g", 0, 0.5, 0.6341], ["Ge", "1c", 0.5, 0.5, 0.5], ["Sb", "1d", 0, 0, 0.5], ["Sb", "2g", 0, 0.5, 0.86]], "relaxed_in": "r²SCAN+rVV10", "starting_structure": "a calculated one from the Alexandria database"}, "values": {"mean_charges_e": {"Sr": 1.44, "Ag": -0.27, "Ge": -0.18, "Sb": -0.54}, "charges_of_unlike_sites_e": {"Ag1": -0.14, "Ag2": -0.14, "Ag3": -0.4, "Sb1": -0.29, "Sb2": -0.66}, "mean_basin_volumes_Å3": {"Sr": 20.4, "Ag": 22.4, "Ge": 23.8, "Sb": 30.6}}, "ground_state": {"method": "r²SCAN+rVV10", "program": "our DFT code", "energy_above_hull_meV_per_atom": 65, "magnetic_order": "none"}, "run_times": {"this_property": ["Our DFT code, r²SCAN+rVV10 single point with Bader charges (10 atoms, 384 k-points): 44 s on 4 vCPUs (AMD EPYC)."]}}